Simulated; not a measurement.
{"formula": "DyNbO4", "space_group": "C2/c", "property": "dielectric response", "method": {"name": "r²SCAN perturbation theory, at 0 K", "program": "our DFT code", "known_error": "In our tests against measurements, in r²SCAN, electronic permittivities under 5, in transition metals' compounds, were typically 10% off (4 crystals), and static ones under 20 were 4% off (85, mostly measured at room temperature); in oxides with 4f in the core, three electronic ones were within 7% and four static ones under 30 were 1 to 22% off."}, "notes": ["The indices and the reflectance, at normal incidence, hold well below the gap and above the vibrations, and the polarisability is by Clausius and Mossotti's relation. A single permittivity is a mean over directions, and the single index and the reflectance follow from the mean electronic permittivity. The principal indices are listed lowest first, and the birefringence is their spread.", "Tensors have x along a and y in the plane of a and b, and a Born tensor is that of the atom at its site's listed position, with a row for each direction of the field. An element's sites are numbered in the structure's order.", "The listed frequencies are harmonic, at Γ and transverse, with each degenerate set given once. Stability away from Γ wasn't calculated.", "The remaining notes are on the crystal's structure and ground state.", "Dy is calculated as trivalent, with its 4f electrons held in the core, so their moment and levels are left out. Its PAW file is pslibrary's, regenerated with an added f projector that was set by agreement with VASP.", "The gap in r²SCAN is usually too narrow, but the 4f levels that are left out, above all Pr's and Tb's, can really lie inside a wide gap, and make the real one narrower still."], "values": {"static_permittivity": 19.4, "electronic_permittivity": 4.5, "ionic_permittivity": 14.9, "refractive_index": 2.12, "principal_refractive_indices": [2.075, 2.095, 2.189], "birefringence": 0.114, "reflectance_below_the_gap": 0.129, "electronic_polarisability_Å3_per_formula_unit": 9.45, "static_permittivity_tensor": [[24.8, 0, -6.6], [0, 13.3, 0], [-6.6, 0, 20.2]], "electronic_permittivity_tensor": [[4.62, 0, -0.2], [0, 4.31, 0], [-0.2, 0, 4.57]], "born_charges_e": [{"site": "Dy", "mean": 4.3, "tensor": [[4.53, 0, -0.11], [0, 3.94, 0], [0.39, 0, 4.42]]}, {"site": "Nb", "mean": 5.46, "tensor": [[5.64, 0, -0.5], [0, 5.23, 0], [-1.05, 0, 5.5]]}, {"site": "O1", "mean": -2.43, "tensor": [[-3.3, 0.97, 0.35], [0.95, -2.46, -0.51], [0.39, -0.41, -1.52]]}, {"site": "O2", "mean": -2.45, "tensor": [[-1.78, 0.08, -0.04], [-0.04, -2.13, -0.66], [-0.06, -0.69, -3.44]]}], "infrared_active_frequencies_cm-1": [147, 154, 171, 186, 200, 239, 284, 342, 381, 449, 541, 586, 633, 660, 791], "permittivity_that_each_adds": [6.2, 0.16, 1.68, 0.49, 0.74, 1.77, 0.03, 0.6, 0.48, 0.5, 0.05, 1.02, 0.46, 0.75, 0.03], "other_optical_frequencies_cm-1": [119, 121, 128, 180, 191, 220, 241, 328, 331, 340, 379, 424, 438, 466, 664, 687, 704, 813], "highest_polar_longitudinal_frequency_cm-1": 844}, "measured": ["Measured: static permittivity 17.8 (ceramic, microwave frequency (GHz))."], "structure": {"cell": {"a": 7.08, "b": 10.964, "c": 5.09, "beta": 131.88}, "sites": [["Dy", "4e", 0, 0.1283, 0.25], ["Nb", "4e", 0, 0.6084, 0.25], ["O", "8f", 0.1606, 0.2893, 0.6616], ["O", "8f", 0.2475, 0.4676, 0.2017]], "relaxed_in": "r²SCAN", "starting_structure": "a calculated one from the Materials Project"}, "ground_state": {"method": "r²SCAN", "program": "our DFT code", "energy_above_hull_meV_per_atom": 0, "magnetic_order_without_4f_moments": "none"}, "notes_on_the_results": {"notes": ["Of the 14.9 that the ions add to the mean permittivity, 6.20 comes from the vibration at 147 cm⁻¹ (kinetic energy 85% O and 11% Nb), 1.77 from that at 239 cm⁻¹ (90% O) and 1.68 from that at 171 cm⁻¹ (90% O). The polar vibrations' mean frequency, weighted by what each adds and taken over inverse squares, is 186 cm⁻¹.", "The lowest optical vibration's kinetic energy is 82% Dy and 15% Nb, and the highest one's 96% O.", "The structure's symmetry forbids piezoelectricity."]}, "run_times": {"this_property": ["Our DFT code, r²SCAN DFPT Γ-point phonons, permittivity and Born charges with their ground state (12 atoms, 75 k-points): 6.0 min on 16 vCPUs (Intel Xeon)."]}}